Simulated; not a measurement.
{"formula": "Ca3Au7Sn2Ge2", "space_group": "Imm2", "property": "orbital make-up of the electronic states", "method": {"name": "r²SCAN, with Löwdin's projections of the states", "program": "our DFT code", "known_error": "In our tests on 61 crystals, our DFT code and VASP agreed within 0.05 eV on a centre and 1 point on a share nine times in ten, but another choice of orbitals often changes a share by 10 to 60% of itself, and typically moves a centre by 0.1 eV, or by 0.3 for an early metal's d and 0.7 for a metal's p."}, "notes": ["Our DFT code projects the states on free atoms' orbitals, made orthogonal by Löwdin's method, and our own script averages over energy, so counts and shares are approximate.", "A shell's centre is the mean energy of the middle 80% of its filled states, over all its element's atoms, and its marks are the means around their 10% and 90% points. Its count includes its share of the bonds, so a formally empty shell has one too.", "Energies are from the Fermi level, and states are counted down to −12 eV, or −17 for Sn 5s, Sn 5p, Ge 4s and Ge 4p. A shell may have gaps between its marks, so its centre is a mean and needn't be a level. Weight in a distant band can pull a mark far out, and the centre too.", "Densities of states are of both spins, and are converged to about 5%, except beside narrow peaks and in dips. Those at the Fermi level are averaged over about 0.1 eV, so beside a steep edge they take in its tail.", "The rest of the states lies in shells that aren't named, such as most elements' outer s, or in no orbital, as between the atoms. Most metals' empty p shells aren't projected on, so their neighbours' counts and shares take in part of that weight.", "The empty d shell of Ca is projected on for the shares, and not for the counts.", "The d shell of Ca is wide enough to take in part of the neighbours' states, so its weight at the Fermi level can be too high.", "These states are calculated without spin–orbit coupling, which would split Au 5d and Sn 5p."], "values": {"filled_shells": {"Au 5d": {"electrons_per_atom": 9.7, "centre_eV": -4.87, "lower_mark_eV": -6.2, "upper_mark_eV": -3.3}, "Sn 5s": {"electrons_per_atom": 1.6, "centre_eV": -7.6, "lower_mark_eV": -10.5, "upper_mark_eV": -2.2}, "Sn 5p": {"electrons_per_atom": 3.1, "centre_eV": -3.43, "lower_mark_eV": -7.3, "upper_mark_eV": -0.7}, "Ge 4s": {"electrons_per_atom": 1.6, "centre_eV": -9.02, "lower_mark_eV": -10.8, "upper_mark_eV": -2.6}, "Ge 4p": {"electrons_per_atom": 3.4, "centre_eV": -3.54, "lower_mark_eV": -6.8, "upper_mark_eV": -0.7}}, "states_at_the_fermi_level_per_eV_per_atom": 0.34, "mean_states_per_eV_per_atom_in_ranges_from_the_fermi_level": {"−1.5 to 0 eV": 0.34, "−0.3 to 0 eV": 0.32, "0 to 0.3 eV": 0.31, "0 to 1.5 eV": 0.31}, "shares_at_the_fermi_level_percent": {"Ca 3d": 20, "Ge 4p": 18, "Sn 5p": 16, "Au 5d": 14, "Sn 5s": 3, "Ge 4s": 2, "the rest": 27}, "states_at_the_fermi_level_per_eV_per_atom_of_its_element": {"Ca 3d": 0.32, "Au 5d": 0.097, "Sn 5s": 0.08, "Sn 5p": 0.38, "Ge 4s": 0.046, "Ge 4p": 0.43}}, "structure": {"cell": {"a": 4.474, "b": 13.111, "c": 10.081}, "sites": [["Ca", "2a", 0, 0, 0], ["Ca", "4d", 0, 0.3071, 0.031], ["Au", "2a", 0, 0, 0.5315], ["Au", "2b", 0, 0.5, 0.2138], ["Au", "2b", 0, 0.5, 0.8439], ["Au", "4d", 0, 0.1376, 0.7604], ["Au", "4d", 0, 0.3492, 0.6271], ["Sn", "4d", 0, 0.1303, 0.292], ["Ge", "4d", 0, 0.3287, 0.3785]], "relaxed_in": "r²SCAN", "starting_structure": "a calculated one, made by putting other elements into a structure from the Materials Project or the Crystallography Open Database and relaxing it with the learned potential PET-OMat"}, "ground_state": {"method": "r²SCAN", "program": "our DFT code", "energy_above_hull_meV_per_atom": 11, "magnetic_order": "none"}, "notes_on_the_results": {"notes": ["Within 1.5 eV of the Fermi level the density of states, per eV and atom and averaged over about 0.1 eV, is highest (0.42) at −1.15 eV. Within 1.5 eV of the Fermi level it is lowest (0.25) at +0.65 eV."]}, "run_times": {"this_property": ["Our DFT code, r²SCAN single point with density of states, 2 runs (14 atoms, 9×9×9 k-mesh, 16×16×16 k-mesh for the density of states): 3.4 to 3.8 min each on 16 vCPUs (AMD EPYC).", "Of these, the runs added for the analysis of the shells (methods run: r²SCAN) used 54 vCPU-minutes.", "Of these, the runs added for the analysis of the Fermi level (methods run: r²SCAN) used 61 vCPU-minutes.", "A calculation may also rest on runs that weren't added for it."]}}